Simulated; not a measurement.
{"material": "amorphous SiO₂/largely crystalline HfO₂ with an oxide layer of 75% Ge and 25% Po", "family": "dipole layers between amorphous silica and largely crystalline hafnia", "design": {"dopant": "Po", "codopant": "Ge", "share": 75}, "added_cations_1e14_per_cm2": {"Ge": 5.44, "Po": 1.81}, "method": "Learned potentials made this structure. NEP89 quenched the two films, and PET-MAD relaxed them, and then, with every mass set to 25 u, melted the middle of the stack at 5000 K, held it at 3200 K for 4.5 ps, cooled it to 1400 K in 9 ps and then to 100 K, and relaxed it. r²SCAN at 500 eV (PAW, Γ point, dipole correction) then relaxed it for up to 12 steps, towards 0.12 eV/Å. Atoms tagged 0 stayed where the potentials put them, and those tagged 2 moved as one body. The undoped stacks' and crystalline oxides' values were calculated beforehand in the DFT code, with the same PAW files. A threshold shift is the vacuum step of a blank, which is the same stack with a layer of HfO₂, less this stack's.", "check_against_measurements": "This method missed its check: for six elements, differences between mean shifts were 0.32 V off, where 0.25 was allowed and predicting no change gives 0.44. That supports a large change's direction, and not its size. The other quantities are unchecked. No measured shift was compared for Ge. No measured shift was compared for Po.", "limits": "There is no silicon channel, gate metal or fixed charge, and the layer was put at the interface by hand. The potentials have no explicit long-range electrostatics. PET-MAD's energies favour large dipoles more than r²SCAN's do, so it probably exaggerates differences between layers. The slab's free faces can set its gap. The melt's height is fixed by an assumed volume for each oxide, which the added thickness mostly repeats.", "note": "This is one small glass. Its step scatters from glass to glass by 0.6 to 1.2 V, depending on the layer, so only the mean of many is a prediction. A state's shares are as the DFT code divides it among the atoms, and another division would give other shares.", "zero_of_the_shifts": "The blank only adds HfO₂ to HfO₂, which should shift nothing, yet its vacuum step lies 0.26 ± 0.05 V from that of the stack with no layer, for an unknown cause. So the zero of these shifts is unsure by about that much, and those from the blank were mostly more negative than the measured ones.", "threshold_shift_of_all_cells_V": {"mean": -0.609, "standard_error": 0.074, "cells": 126, "mean_from_the_stack_with_no_layer": -0.348}, "r2SCAN": {"vacuum_step_hafnia_less_silica_eV": -1.574, "slab_gap_eV": 4.117, "highest_filled_state_shares": {"O": 0.93, "Si": 0.0, "Hf": 0.02, "Po": 0.03, "Ge": 0.0}, "lowest_empty_state_shares": {"O": 0.48, "Si": 0.02, "Hf": 0.09, "Po": 0.36, "Ge": 0.04}, "threshold_shift_V": 1.027, "largest_force_left_eV_per_angstrom": 1.206, "dopants": {"Ge": {"effective_coordination_number": 3.95, "oxygen_bond_angstrom": 1.76, "share_of_its_oxygens_on_Si": 0.48, "share_of_its_oxygens_on_Hf": 0.24}, "Po": {"effective_coordination_number": 3.62, "oxygen_bond_angstrom": 2.086, "share_of_its_oxygens_on_Si": 0.38, "share_of_its_oxygens_on_Hf": 0.25}}, "Si_O_Si_bridges": 41, "oxygens_on_one_Si": 14, "O_O_bonds": 0}, "structure_from_the_learned_potentials": {"cell_angstrom": [10.5, 10.5, 29.0], "elements": "O O Si Si O O O O O Si O O O Si Si Si O O Si O Si O O Si O Si O Si O O O O O O O Si Si O Si O Si Si Si O O O Si Si O Si O O O O Si O O Si O O O O O O Si O O O O O Si O Hf O O O O Hf Hf Hf O O O O O Hf O Hf O Hf O O O O Hf Hf O O Hf O O O Hf Hf Hf O O O O Hf O O Hf O O Hf Hf O O O O O O O O Hf O Hf O O O O Hf O O O Hf Hf O Hf O O Hf O Po O O O O O Po O Ge O O O O Ge Ge Ge O O O O O Ge O Ge", "tags": "010111000101001111101011001110110110000000100001010000011011101101010011221212221111212121112222121211121222112221121122122111121112122122211212111111111111111111111111", "positions_angstrom": [[4.548, 9.423, 6.122], [9.554, 3.645, 9.292], [1.286, 8.733, 8.731], [1.175, 1.101, 9.77], [6.12, 1.801, 18.171], [4.534, 1.755, 10.944], [8.358, 1.677, 8.292], [8.595, 7.397, 7.585], [8.01, 4.345, 7.397], [4.114, 5.806, 10.022], [7.079, 8.586, 5.632], [0.063, 1.375, 10.915], [4.397, 6.359, 8.509], [4.321, 5.8, 7.012], [5.893, 8.137, 11.019], [5.724, 0.68, 11.045], [6.674, 8.168, 9.571], [8.226, 7.625, 14.694], [10.409, 7.106, 10.434], [0.946, 1.65, 8.274], [7.99, 7.32, 9.144], [2.76, 8.645, 8.043], [6.404, 1.034, 9.663], [2.053, 3.984, 13.618], [8.089, 6.135, 5.406], [7.242, 4.876, 6.053], [9.043, 7.931, 10.234], [3.754, 2.587, 9.766], [5.197, 9.632, 11.117], [6.336, 0.711, 5.15], [5.077, 6.729, 10.959], [2.688, 6.164, 10.712], [6.229, 2.314, 7.189], [6.903, 0.999, 12.1], [1.744, 5.51, 13.074], [0.662, 1.818, 6.663], [0.393, 9.435, 6.056], [3.767, 2.085, 8.124], [6.037, 2.273, 5.592], [2.039, 2.406, 6.087], [8.977, 3.139, 7.861], [6.831, 1.205, 8.19], [0.494, 1.418, 12.486], [0.237, 0.528, 5.757], [6.647, 10.227, 7.569], [4.456, 2.57, 5.451], [3.451, 2.866, 6.706], [7.963, 0.989, 13.32], [1.895, 8.942, 5.614], [2.099, 6.773, 12.116], [9.952, 2.892, 6.578], [6.951, 3.549, 5.08], [3.434, 4.455, 6.989], [9.718, 8.455, 5.463], [8.378, 7.651, 5.998], [4.193, 4.163, 9.916], [2.276, 2.197, 10.247], [3.227, 8.516, 6.469], [9.583, 0.947, 13.17], [10.199, 5.596, 10.927], [1.738, 0.385, 12.716], [3.613, 6.975, 6.142], [7.095, 3.501, 16.478], [8.182, 6.172, 16.936], [6.135, 9.835, 6.072], [7.719, 5.775, 9.65], [0.512, 7.299, 8.907], [0.841, 7.691, 11.595], [0.296, 9.447, 7.669], [5.799, 5.492, 6.446], [8.938, 6.408, 15.544], [1.46, 9.966, 9.817], [1.382, 0.127, 22.39], [5.217, 8.881, 21.911], [6.306, 7.164, 20.302], [0.014, 0.131, 23.863], [1.161, 7.118, 20.308], [9.219, 1.877, 23.49], [1.381, 7.127, 22.389], [9.219, 8.875, 23.493], [6.717, 8.017, 12.423], [7.555, 0.483, 16.546], [1.465, 8.707, 18.425], [5.067, 2.0, 15.324], [5.262, 7.13, 23.869], [7.586, 7.179, 18.556], [8.074, 0.127, 23.919], [4.895, 5.396, 19.78], [2.494, 1.877, 22.106], [10.435, 5.494, 19.854], [3.622, 5.126, 18.139], [3.714, 3.594, 20.13], [0.014, 7.13, 23.864], [8.074, 3.628, 23.917], [3.966, 8.876, 23.494], [6.63, 7.127, 22.395], [7.719, 2.362, 14.188], [10.467, 5.383, 21.906], [2.271, 0.208, 18.245], [7.742, 1.877, 22.107], [9.036, 8.97, 18.042], [6.465, 8.849, 18.342], [7.381, 3.65, 18.472], [1.382, 3.627, 22.389], [5.01, 8.948, 19.748], [8.073, 7.126, 23.92], [5.262, 0.129, 23.868], [7.743, 5.378, 22.106], [6.348, 5.472, 18.448], [4.827, 1.83, 19.771], [7.744, 8.876, 22.107], [5.262, 3.629, 23.869], [3.966, 5.376, 23.495], [0.978, 2.896, 13.025], [9.156, 10.497, 20.041], [3.967, 1.876, 23.496], [7.695, 0.099, 18.578], [0.659, 8.822, 14.12], [10.467, 8.881, 21.907], [5.216, 5.382, 21.912], [6.257, 3.547, 20.203], [0.014, 3.628, 23.862], [2.821, 3.628, 23.917], [1.133, 10.346, 16.536], [2.283, 3.946, 15.236], [10.251, 1.77, 19.795], [8.922, 4.416, 19.359], [6.631, 0.126, 22.396], [6.343, 0.17, 20.221], [8.627, 1.975, 18.644], [3.993, 9.635, 17.507], [2.822, 0.127, 23.918], [2.424, 6.914, 18.073], [10.467, 1.882, 21.904], [2.495, 8.877, 22.103], [1.131, 0.16, 20.119], [9.218, 5.377, 23.491], [6.63, 3.628, 22.395], [5.215, 1.882, 21.911], [2.334, 3.584, 18.624], [9.146, 7.131, 19.812], [2.821, 7.127, 23.916], [10.399, 8.836, 19.729], [2.494, 5.377, 22.105], [4.537, 4.012, 15.035], [7.568, 10.141, 14.12], [3.649, 3.681, 13.202], [3.157, 7.359, 16.296], [3.39, 9.885, 14.714], [10.348, 7.162, 15.992], [10.09, 9.277, 15.8], [8.206, 3.908, 11.95], [6.539, 1.854, 16.292], [3.768, 0.049, 19.886], [0.986, 3.623, 20.256], [5.624, 8.313, 15.272], [0.998, 1.963, 18.262], [8.808, 4.662, 10.495], [4.057, 8.821, 15.936], [7.786, 4.091, 13.685], [6.173, 4.7, 13.815], [8.965, 5.075, 14.576], [3.863, 7.266, 19.488], [1.105, 5.343, 18.209], [2.971, 7.969, 12.824], [2.185, 9.406, 13.548], [3.474, 1.954, 18.175], [6.874, 8.537, 14.079]]}, "structure_after_r2SCAN": {"cell_angstrom": [10.5, 10.5, 29.0], "elements": "O O Si Si O O O O O Si O O O Si Si Si O O Si O Si O O Si O Si O Si O O O O O O O Si Si O Si O Si Si Si O O O Si Si O Si O O O O Si O O Si O O O O O O Si O O O O O Si O Hf O O O O Hf Hf Hf O O O O O Hf O Hf O Hf O O O O Hf Hf O O Hf O O O Hf Hf Hf O O O O Hf O O Hf O O Hf Hf O O O O O O O O Hf O Hf O O O O Hf O O O Hf Hf O Hf O O Hf O Po O O O O O Po O Ge O O O O Ge Ge Ge O O O O O Ge O Ge", "tags": "010111000101001111101011001110110110000000100001010000011011101101010011221212221111212121112222121211121222112221121122122111121112122122211212111111111111111111111111", "positions_angstrom": [[4.548, 9.423, 6.122], [9.58, 3.664, 9.27], [1.286, 8.733, 8.731], [1.178, 1.103, 9.758], [5.518, 1.98, 17.7], [4.517, 1.704, 10.918], [8.358, 1.677, 8.292], [8.595, 7.397, 7.585], [8.01, 4.345, 7.397], [4.07, 5.78, 10.011], [7.079, 8.586, 5.632], [0.016, 1.408, 10.838], [4.397, 6.359, 8.509], [4.321, 5.8, 7.012], [5.827, 8.1, 10.961], [5.677, 0.6, 10.998], [6.607, 8.127, 9.514], [8.069, 7.391, 14.711], [10.349, 7.136, 10.396], [0.946, 1.65, 8.274], [7.946, 7.308, 9.118], [2.76, 8.645, 8.043], [6.452, 1.016, 9.687], [1.834, 4.131, 13.534], [8.089, 6.135, 5.406], [7.242, 4.876, 6.053], [8.985, 7.956, 10.197], [3.742, 2.575, 9.763], [5.099, 9.575, 11.003], [6.336, 0.711, 5.15], [5.039, 6.684, 10.958], [2.64, 6.124, 10.71], [6.229, 2.314, 7.189], [6.796, 0.731, 12.15], [1.457, 5.655, 13.042], [0.662, 1.818, 6.663], [0.393, 9.435, 6.056], [3.767, 2.085, 8.124], [6.037, 2.273, 5.592], [2.039, 2.406, 6.087], [8.977, 3.139, 7.861], [6.831, 1.205, 8.19], [0.441, 1.481, 12.403], [0.237, 0.528, 5.757], [6.647, 10.227, 7.569], [4.456, 2.57, 5.451], [3.451, 2.866, 6.706], [7.951, 0.864, 13.264], [1.895, 8.942, 5.614], [2.011, 6.817, 12.059], [9.952, 2.892, 6.578], [6.951, 3.549, 5.08], [3.434, 4.455, 6.989], [9.718, 8.455, 5.463], [8.378, 7.651, 5.998], [4.202, 4.142, 9.913], [2.258, 2.22, 10.25], [3.227, 8.516, 6.469], [9.556, 0.979, 13.096], [10.128, 5.64, 10.923], [1.674, 0.438, 12.642], [3.613, 6.975, 6.142], [6.547, 3.547, 15.989], [8.18, 5.893, 16.927], [6.135, 9.835, 6.072], [7.685, 5.764, 9.633], [0.512, 7.299, 8.907], [0.811, 7.77, 11.492], [0.296, 9.447, 7.669], [5.799, 5.492, 6.446], [8.884, 6.198, 15.492], [1.461, 9.978, 9.806], [0.714, 0.165, 21.851], [4.549, 8.919, 21.372], [5.646, 7.167, 19.752], [-0.654, 0.168, 23.324], [0.499, 7.16, 19.715], [8.551, 1.914, 22.952], [0.713, 7.165, 21.85], [8.551, 8.913, 22.954], [6.677, 8.029, 12.354], [6.594, 0.36, 16.025], [0.695, 8.756, 17.709], [4.517, 2.264, 14.848], [4.594, 7.168, 23.33], [6.998, 7.194, 18.096], [7.406, 0.164, 23.38], [4.275, 5.452, 19.221], [1.826, 1.915, 21.568], [9.782, 5.481, 19.31], [3.04, 5.19, 17.571], [3.128, 3.659, 19.545], [-0.653, 7.167, 23.325], [7.406, 3.665, 23.378], [3.298, 8.913, 22.955], [5.963, 7.165, 21.856], [7.558, 2.244, 14.053], [9.799, 5.42, 21.367], [1.713, 0.309, 17.836], [7.074, 1.915, 21.568], [8.371, 8.928, 17.601], [5.854, 8.828, 17.864], [6.86, 3.672, 18.033], [0.714, 3.665, 21.851], [4.324, 8.983, 19.201], [7.405, 7.164, 23.381], [4.594, 0.166, 23.329], [7.075, 5.416, 21.567], [5.812, 5.487, 17.888], [4.213, 1.891, 19.273], [7.077, 8.914, 21.568], [4.595, 3.666, 23.33], [3.298, 5.414, 22.956], [0.853, 2.965, 12.942], [8.501, 10.565, 19.531], [3.299, 1.913, 22.957], [7.06, 0.073, 18.071], [0.646, 8.713, 13.938], [9.799, 8.919, 21.368], [4.548, 5.419, 21.373], [5.66, 3.62, 19.693], [-0.654, 3.666, 23.323], [2.153, 3.666, 23.378], [1.051, 10.509, 15.933], [2.136, 4.047, 15.136], [9.559, 1.891, 19.234], [8.484, 3.979, 19.152], [5.963, 0.164, 21.857], [5.703, 0.208, 19.66], [8.039, 1.892, 17.894], [3.546, 9.593, 17.261], [2.154, 0.164, 23.379], [1.761, 6.887, 17.449], [9.799, 1.92, 21.366], [1.827, 8.915, 21.564], [0.452, 0.175, 19.581], [8.55, 5.414, 22.953], [5.962, 3.665, 21.856], [4.547, 1.92, 21.372], [1.742, 3.61, 18.026], [8.455, 7.091, 19.43], [2.153, 7.164, 23.378], [9.716, 8.868, 19.23], [1.826, 5.415, 21.566], [4.395, 4.32, 14.706], [7.908, 9.907, 14.029], [3.413, 4.02, 12.969], [2.886, 7.407, 15.88], [3.447, 9.949, 14.468], [10.326, 6.991, 15.829], [10.104, 9.112, 15.572], [8.191, 3.821, 11.868], [5.893, 1.907, 15.854], [3.12, 0.124, 19.472], [0.457, 3.656, 19.73], [5.521, 8.24, 15.137], [0.399, 1.974, 17.756], [8.788, 4.654, 10.459], [3.912, 8.813, 15.71], [7.658, 3.983, 13.57], [6.077, 4.695, 13.5], [8.868, 4.881, 14.517], [3.172, 7.292, 18.948], [0.503, 5.282, 17.713], [2.94, 7.991, 12.722], [2.149, 9.448, 13.413], [2.906, 1.956, 17.653], [6.862, 8.462, 14.014]]}, "run_times": ["melt and quench of 2 cells with the learned potential PET-MAD, 64 runs (168 atoms): 3,401 to 5,595 s each on 4 vCPUs (AMD EPYC, Intel Xeon).", "r²SCAN relaxation, 128 runs (168 atoms): 415 to 2,333 s each on 16 vCPUs (AMD EPYC, Intel Xeon).", "HSE06 single point, 4 runs (168 atoms): 967 to 1,011 s each on 16 vCPUs (AMD EPYC)."]}